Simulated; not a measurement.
{"material": "amorphous Al₈₂Si₁₈ oxynitride with 50% N", "nominal_atomic_percent": {"Al": 36.09, "N": 27.99, "O": 27.99, "Si": 7.92}, "how_its_cells_were_made": "The learned potential PET-MAD-S 1.6 cooled 6 melts of about 100 atoms (starting temperature 3600 to 4400 K) at 79 to 96 K/ps, with its pressure corrected to DFT's, to 45% of their starting temperature, and then to 300 K in a few ps. VASP, in r²SCAN+rVV10 without spin, then relaxed each glass's atoms and volume at 0 K. Springs kept the hot anions from pairing. So fast a quench leaves more disorder than a real glass has, and the composition may really crystallise or unmix.", "cell": "Number 1 of 6. One cell's values scatter about the glass's.", "atoms_in_the_cell": {"Al": 36, "N": 28, "O": 28, "Si": 8}, "structure": {"method": "A learned potential's quench, last relaxed in r²SCAN+rVV10 by our DFT code.", "cubic_cell_side_angstrom": 10.327, "positions_angstrom": {"Al": [[8.9, 4.19, 5.79], [2.17, 1.32, 9.49], [7.78, 6.93, 6.63], [5.56, 6.71, 1.52], [9.6, 2.09, 0.39], [1.03, 0.71, 2.1], [2.97, 4.07, 7.21], [7.7, 0.28, 8.94], [7.68, 9.92, 5.87], [6.6, 5.98, 8.74], [9.14, 3.45, 2.78], [2.34, 1.58, 6.6], [0.57, 3.6, 8.53], [4.63, 8.05, 9.75], [7.14, 2.5, 4.69], [0.77, 9.28, 7.55], [0.76, 8.35, 2.7], [3.82, 8.9, 2.29], [4.79, 6.35, 4.04], [8.75, 7.93, 9.55], [2.58, 5.89, 9.18], [4.24, 3.85, 1.12], [2.69, 6.48, 1.34], [0.44, 5.83, 3.36], [0.39, 6.58, 7.32], [1.28, 3.02, 4.25], [7.95, 7.84, 3.57], [2.26, 9.21, 10.22], [9.6, 1.52, 6.31], [6.76, 4.48, 2.93], [4.72, 0.26, 5.05], [1.26, 3.75, 1.08], [5.33, 1.51, 2.74], [7.89, 3.09, 8.27], [1.07, 10.19, 4.58], [5.83, 4.31, 6.33]], "N": [[0.84, 0.44, 6.3], [1.21, 1.86, 0.65], [7.64, 4.61, 9.19], [7.97, 9.41, 10.28], [7.52, 9.52, 2.76], [7.37, 3.26, 6.49], [2.73, 4.79, 0.53], [10.1, 3.9, 10.25], [5.39, 8.59, 1.08], [10.2, 9.84, 3.25], [2.09, 2.55, 8.13], [5.19, 4.59, 4.49], [9.27, 1.68, 2.15], [2.75, 3.13, 5.39], [5.29, 1.9, 4.69], [8.33, 0.96, 4.8], [1.51, 7.87, 6.67], [4.76, 8.39, 7.96], [2.85, 7.48, 10.07], [4.01, 7.29, 5.42], [2.03, 9.42, 1.69], [0.62, 4.05, 2.84], [8.15, 4.16, 4.15], [3.6, 0.14, 9.79], [5.92, 0.65, 8.62], [1.33, 5.15, 8.0], [6.13, 6.08, 6.86], [3.95, 7.0, 2.54]], "O": [[8.95, 6.55, 0.26], [5.94, 9.89, 6.13], [3.95, 2.86, 2.69], [1.12, 6.75, 2.01], [8.53, 0.14, 7.33], [5.92, 0.75, 1.09], [9.23, 5.86, 6.48], [3.7, 5.89, 7.8], [8.21, 4.5, 1.63], [4.62, 3.57, 7.26], [6.58, 6.69, 3.18], [1.2, 10.09, 9.06], [9.59, 2.8, 7.67], [5.52, 6.49, 10.0], [6.71, 2.62, 2.82], [5.53, 4.9, 1.68], [7.61, 7.43, 8.31], [7.9, 8.21, 5.39], [3.71, 0.35, 6.59], [8.26, 1.82, 9.57], [1.65, 1.34, 3.69], [4.63, 2.61, 10.31], [1.59, 6.08, 4.67], [9.56, 7.15, 3.43], [1.97, 8.66, 4.19], [10.23, 3.0, 5.36], [10.07, 7.98, 8.38], [4.47, 10.19, 3.35]], "Si": [[8.75, 0.39, 3.17], [2.29, 7.43, 5.28], [6.8, 9.56, 1.2], [4.21, 3.2, 4.4], [4.98, 10.0, 7.57], [4.63, 6.99, 6.97], [4.99, 1.08, 10.0], [8.71, 4.95, 0.12]]}}, "density": {"method": "The volume that VASP's r²SCAN+rVV10 gave after the learned potential's quench.", "known_error": "It was 4% from the measured density (root mean square) in 45 oxide glasses and dense films.", "g_per_cm3": 3.07}, "thermal_conductivity": {"method": "Calculated by the harmonic theory of Allen and Feldman, in r²SCAN+rVV10 without spin, by our plane-wave PAW DFT code. That relaxed the cell's atoms again at its volume, to 0.003 eV/Å, and found its force constants by perturbation theory, at 500 eV and Γ. They were interpolated to 4×4×4 wavevectors, with the long-ranged forces of the Born charges. A mode's diffusivity sums its couplings to the others by the heat flux, and we gave that sum's delta function a Gaussian's standard deviation of 1.6 meV, which is four spacings of the lower half of the modes. The modes have Bose–Einstein statistics, and the structure is frozen at every temperature. Anharmonicity, the long free paths of sound waves, any electrons' heat and a film's interfaces are left out.", "known_error": "It usually reads low, and it failed its check on films. For about 55 bulk oxide glasses at room temperature, it gave a median 0.8 of the measured value, and 0.65 to 1.1 for eight in ten. About a quarter of those were measured as diffusivities, which we multiplied by our own heat capacities. For 19 oxide and nitride films the median was 0.8 too, but that range was 0.5 to 1.6, and it predicted the changes between one laboratory's films no better than assuming none. In–Zn and In–Ga–Zn oxides read 0.45 to 0.75, and no oxide of Hf or Zr could be checked. Other temperatures are nearly unchecked, and the cold values can be much lower still, as Si₃N₄'s was at 100 K.", "cautions": ["Some of these results are doubtful; see the notes after them."], "at_300_k_w_per_m_k": 1.48, "along_x_y_and_z_at_300_k_w_per_m_k": [1.3, 1.56, 1.58], "by_temperature_w_per_m_k": {"100 K": 0.547, "150 K": 0.883, "200 K": 1.14, "250 K": 1.34, "300 K": 1.48, "400 K": 1.66, "500 K": 1.77, "600 K": 1.84}, "notes_on_the_results": {"cautions": ["In this cell, halving or doubling the Gaussian changes the value at 100 K by 14%."]}}, "dielectric_response": {"method": "Perturbation theory in r²SCAN+rVV10 by our DFT code, on a shifted 2×2×2 mesh, with the ions' part from the harmonic modes at Γ. One soft mode can dominate that part in a cell.", "known_error": "These weren't themselves checked against measurements. In 356 oxide cells both constants were a median 2% above those of a method in VASP, whose static constant erred by about 25% against measured oxides. That one was 1.6 to 1.8 times too high for five of nine films with much La or Zr, and only 0.4 to 0.6 of the four highest measured constants, those of Nb₂O₅, SrTa₂O₆, LaLuO₃ and a bismuth borate.", "electronic_dielectric_constant": 3.5, "static_dielectric_constant": 8.8, "mean_born_charges_e": {"Al": 2.69, "N": -2.34, "O": -2.01, "Si": 3.14}}, "run_times": ["r²SCAN+rVV10 relaxation, perturbation theory with a field and Allen–Feldman sums in our DFT code (100 atoms): 346 s on 16 vCPUs (AMD EPYC)."]}